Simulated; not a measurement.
{"formula": "Ni2Pt", "space_group": "Cmcm", "property": "magnetic ground state among collinear orders", "method": {"name": "r²SCAN", "program": "dft", "known_error": "On metals of V to Ni other than oxides and halides in our tests, it told rightly whether a magnet has a net moment or is an antiferromagnet in 82 of 96, made strong magnets' net moments 14% too large on average, and gave moments to 13 of 22 that have no magnetic order. Its competing phases and elements may have used one too. Put on one zero, their energies agreed within 0.13 meV per atom in nine of ten, but about one magnetic run in fifty ended in another state."}, "notes": ["The moments are spins alone, and a site's is that within a sphere whose radius is about 0.4 of its atom's shortest bond.", "A label such as Ni1 counts that element's sites, in the structure's order.", "The values with spin–orbit coupling rest on a further run, with no atom moved and the spins started along c. All the others leave it out.", "Moments that are too large can reverse the polarisation's sign, as they do in iron.", "In our tests r²SCAN made most magnetic metals' net moments too large, a few by over half. A weak moment can be several times too large, and even a large one may not be real."], "caution": "Some of these results are doubtful; see the notes after them.", "structure": {"cell": {"a": 3.616, "b": 11.018, "c": 3.703}, "sites": [["Ni", "4c", 0, 0.0881, 0.25], ["Ni", "4c", 0, 0.749, 0.25], ["Pt", "4c", 0, 0.4113, 0.25]], "relaxed_in": "r²SCAN", "starting_structure": "a calculated one from the Alexandria database"}, "values": {"magnetic_order": "ferromagnetic", "kind_of_order_is_decided_in_this_method": true, "net_moment_μB_per_formula_unit": 1.98, "magnetisation_T": 0.63, "site_moments_μB": {"Ni1": 0.85, "Ni2": 0.92, "Pt": 0.37}, "spin_polarisation_at_fermi_level_percent": -77, "with_spin_orbit": {"sizes_of_spin_moments_μB": {"Ni": 0.89, "Pt": 0.37}, "net_spin_moment_μB_per_formula_unit": 2.01}, "without_it_on_the_same_k_points": {"sizes_of_spin_moments_μB": {"Ni": 0.91, "Pt": 0.37}, "net_spin_moment_μB_per_formula_unit": 2.04}, "list_of_orders": [{"order": "parallel spins", "energy_meV_per_magnetic_atom": 0}, {"order": "spins opposed in none of the Ni1–Ni2 pairs at 2.53 Å, none of the Ni2–Pt pairs at 2.54 Å, none of the Ni1–Ni2 pairs at 2.58 Å, all of the Ni1–Pt pairs at 2.66 Å and all of the Ni1–Ni2 pairs at 3.74 Å (0.2 μB on Pt)", "energy_meV_per_magnetic_atom": 48}, {"order": "spins opposed in none of the Ni1–Ni2 pairs at 2.53 Å, half at 2.58 Å and all at 3.74 Å (0.1 μB on Pt)", "energy_meV_per_magnetic_atom": 73}, {"order": "spins opposed in all of the Ni1–Ni2 pairs at 2.53 Å, half at 2.58 Å and none at 3.74 Å (0.7 μB on Ni and 0.1 μB on Pt)", "energy_meV_per_magnetic_atom": 93}]}, "ground_state": {"method": "r²SCAN", "program": "dft", "energy_above_hull_meV_per_atom": 7}, "notes_on_the_results": {"notes": ["By their coarse meshes of k-points, the list's energies can be several meV off.", "The polarisation is averaged over about 0.1 eV, and is negative since it favours the minority spin.", "This is the lowest state found from 34 collinear starts. The list's distances and energies, per Ni, are from rougher runs with fewer k-points, on the structure relaxed from parallel spins. With the two compared states relaxed and with the full k-points, the best other state lies 43 meV per Ni higher. The list leaves out further states, from +79 up."]}}